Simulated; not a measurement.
{"formula": "LuNi4B", "space_group": "P6/mmm", "property": "dilute substitutional solute", "of": {"solute": "O", "on_the_site_of": "B"}, "method": {"name": "r²SCAN supercell, relaxed in a fixed cell and corrected for its strain", "program": "dft", "known_error": "In pure non-magnetic metals, plain r²SCAN missed 22 measured heats of solution by 0.13 eV on average and up to 0.5, 32 changes of volume by 0.6 Å³ and up to 3.8, with transition metals' the worst, and 18 bindings with a vacancy by 0.07 eV and up to 0.2, and all three heats at saturation were 0.3 to 0.7 eV too high; no compound was checked."}, "notes": ["One atom of O took the place of one of B in a supercell of 96 atoms that repeats every 9.8 Å, and the atoms were relaxed in the fixed cell."], "values": {"replaces": "B", "heat_of_solution_from_its_element_eV": -0.68, "chemical_potential_of_the_replaced_atom_for_that_heat_from_its_element_eV": -1.17, "heat_of_solution_at_saturation_eV": 4.62, "change_of_volume_Å3_per_solute_atom": 0.6}, "structure": {"cell": {"a": 4.883, "c": 6.868}, "sites": [["Lu", "1a", 0, 0, 0], ["Lu", "1b", 0, 0, 0.5], ["Ni", "2c", "1/3", "2/3", 0], ["Ni", "6i", 0.5, 0, 0.2906], ["B", "2d", "1/3", "2/3", 0.5]], "relaxed_in": "r²SCAN", "starting_structure": "a calculated one from the Materials Project"}, "ground_state": {"method": "r²SCAN", "program": "dft", "energy_above_hull_meV_per_atom": 0, "magnetic_order": "none"}, "notes_on_the_results": {"notes": ["Its heat of solution on B is −0.68 eV, counted from O₂ molecules, so dissolving it gives off heat. That is for the growth of the host that favours the solute most, with a chemical potential, counted from the element at 0 K, of −1.17 eV for B, in equilibrium with solid LuNi₅ from the Materials Project and solid Lu₅Ni₁₉ (structure by analogy). At saturation the heat on B is 4.62 eV, with chemical potentials, counted from the elements at 0 K, of −5.23 eV for O and −1.10 eV for B, in equilibrium with elemental Ni, solid LuNi₅ from the Materials Project and solid Lu₂O₃ from the Materials Project. The higher the heat at saturation, the less dissolves there. The other elements' sites weren't calculated, and may be cheaper.", "Relaxing moves the nearest atoms: 6 Ni by 0.05 Å outwards. The O stays on the site, and as nearest neighbours has 6 Ni at 2.07 Å. By the cell's stress and the host's bulk modulus, each atom of O would swell the crystal by 0.6 Å³, or 5% of a mean atom's volume. This state has no moments, and no run started with one on the solute.", "No site between the atoms was calculated. The cell was relaxed again after the O had been pushed 0.3 Å off its place, so that no symmetry could hold it. That gained no more than 0.02 eV. A lower form may still have been missed. Zero-point motion and the entropy of vibrations are left out."]}, "run_times": {"this_property": ["Choice of a supercell: 2 s on 16 vCPUs (Intel Xeon).", "r²SCAN single point, 3 runs (12 atoms, 1,440 k-points): 38 to 42 s each on 4 vCPUs (Intel Xeon), summing to 2.0 min.", "r²SCAN single point, 2 runs (96 atoms): 2.8 min (18 k-points, spin-polarised) and 5.2 min (180 k-points) on 16 vCPUs (Intel Xeon).", "r²SCAN relaxation in a fixed cell, 3 runs (96 atoms, 18 k-points): from 86 s (4 steps) to 4.1 min (6 steps) on 16 vCPUs (Intel Xeon), summing to 8.2 min.", "Together these used 4.5 vCPU-hours.", "Its runs, timed or not, include those on the perfect crystal, but not any shared ones behind its elements' energies and its competing phases."]}}